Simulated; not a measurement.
{"title": "HF breaking the last Si–O back bond of (*O)SiF₃, with iPrOH as the proton's relay, on amorphous SiO₂ with 4.1 OH per nm² (after 2 HF), at site 1", "sort": "cleavage of the last back bond", "process": "chemical etching, by neutral molecules or atoms in a vacuum, with no ions, light or solvent", "equation": "(*O)SiF₃ + HF(g) + iPrOH(g) → *OH + CH₃(CH(CH₃)(OH))(g) + SiF₄(g)", "notation": "A star marks an atom that is bound to the rest of the solid, a dot a dangling bond, and (g) one molecule or atom in the gas.", "surface": "amorphous SiO₂ with 4.1 OH per nm². On the reacting Si atom, F took the place of OH. The surface had already been through (*O)₃SiF + HF(g) → (*O)₂SiF₂ + *OH. Then came (*O)₂SiF₂ + HF(g) → (*O)SiF₃ + *OH. Each earlier step gave the lowest such product that a search found, whatever its barrier. The values are those of this slab's site 1 alone, and a glass's other sites can differ widely, even with the same formula.", "molecules": ["HF, hydrogen fluoride", "iPrOH, isopropanol"], "series": [{"series": "A molecule breaks one of a surface atom's bonds (the etchant: HF; the surface: amorphous SiO₂ with 4.1 OH per nm²; the site: 1; the bond: to *O (a back bond); the atom's end groups: F₃; the atom's bonds to the solid: 1; the earlier steps: 2 × HF)", "what_changes": "the proton's relay", "here": "iPrOH"}, {"series": "A molecule breaks one of a surface atom's bonds (the etchant: HF; the proton's relay: iPrOH; the atom's end groups: F₃; the atom's bonds to the solid: 1; the earlier steps: 2 × HF; the kind of bond: one to the solid)", "what_changes": "the surface and its site", "here": "amorphous SiO₂ with 4.1 OH per nm²; site 1; (*O)SiF₃; bond to *O (a back bond)"}, {"series": "A molecule breaks one of a surface atom's bonds (the etchant: HF; the proton's relay: iPrOH; the surface: amorphous SiO₂ with 4.1 OH per nm²; the site: 1; the atom's end groups at first: F; the kind of bond: one to the solid; the earlier steps' gas: HF)", "what_changes": "the number of earlier steps on that atom", "here": "2, (*O)SiF₃, bond to *O (a back bond)"}], "method": {"slab": "The slab was cut from a glass that the learned potential PET-MAD-S 1.6 quenched from the melt, and that r²SCAN+rVV10 relaxed to zero stress. Its lower part is held, and the cut bonds there are capped with H or OH. That potential chose which silanols to condense, and annealed the top, and r²SCAN+rVV10 then chose among several forms. For this record DFT relaxed all but the 34 held atoms of the slab's 104 (Si₂₉H₁₃O₅₉F₃), in a periodic cell of 12.05 by 12.04 Å at 91° (1.45 nm²) that is 30 Å high. The cell's sides and the held atoms' places were set beforehand, with our DFT code, another plane-wave PAW code.", "dft": "Plane-wave PAW DFT in VASP 6.6.1, with a cutoff of 500 eV, the Γ point alone, Gaussian smearing of 0.01 eV and a dipole correction. Each gas is one molecule in a box, at the same cutoff. The PAW datasets are VASP's C_GW_new, F_GW_new, H_GW, O_GW_new and Si, whose projectors are applied in real space on slabs. Structures were converged on r²SCAN+rVV10's own forces, to 0.03 eV/Å unless a doubt says otherwise, by our optimiser, in which a learned potential only chooses the next point. Each energy is then a single point from a fresh start, with its total moment held at a whole number. Where a closed shell on a slab had orbitals that polarise easily, or a narrow gap, a start with opposed moments was tried too, and a triplet if that won, if the gap was narrow or, in r²SCAN+rVV10, if one atom had filled and empty levels close together. A molecule with a small gap was tried at other total moments. Other methods began from r²SCAN+rVV10's moments, and on a slab kept an open shell's total. The lowest state is given, and that search can miss a lower one. The values in HSE06-D3(BJ), rev-vdW-DF2 and RPBE are such single points on r²SCAN+rVV10's structures, and not those methods' own minima or saddles. RPBE has no dispersion term, so can put a state that dispersion binds, as it does a large adsorbed molecule, far too high. Short launches in RPBE start each run, seed its spins, and print the charges of r²SCAN+rVV10's orbitals, which they then hold still. Their energies and forces, of which VASP can warn, aren't used. HSE06's exact exchange is on VASP's coarser grid (PRECFOCK = Fast), which by an estimate puts about 1% of such cases off by 0.02 to 0.05 eV, or over 10% of a small value.", "search": "Paths were searched with the potential PET-MAD (PET-MAD-S 1.6, learned from r²SCAN without spin), with D3(BJ) added. From 1 choice of reacting atoms it relaxed 179 poses with the bonds half made, tried to climb from 36 of them to saddles, and drove the bonds from 42 other starts, and found 3 paths, repeats included. 3 of the lowest paths were then tried in DFT. The record gives one that runs downhill from the gas if there is one, and otherwise the lowest, preferring those without side reactions. Each saddle has a negative curvature in DFT, and was followed down on both sides. A lower path, or another reaction altogether, may exist. Any barrier between the gas and the path's start wasn't searched for in DFT. Beside those counts, a second search from 40 new starts, with another learned potential, offered DFT two further paths. The path that is given came from it. The lowest product was also sought by a second search, from new starts. Adsorbed forms were then sought again, by 234 relaxations on PET-MAD, this time also keeping those in which a proton passes to a base. DFT relaxed none of the new forms.", "clusters": "A value “on a cluster” is the slab's in HSE06-D3(BJ), plus the named method's less HSE06-D3(BJ)'s on C3H12F4O2Si2, which is cut from each structure around the reacting atoms, with H on its 3 cut bonds. A gas is its own cluster. Those runs are PySCF's, all-electron and scalar-relativistic (X2C), with density fitting and no counterpoise correction. The functionals are in x2c-TZVPPall with added diffuse functions, and the VV10 and rVV10 terms are evaluated on densities that were converged without them. CCSD(T) is on restricted Hartree–Fock orbitals in x2c-TZVPPall, with a frozen core, and without the empty natural orbitals that MP2 and HSE06 hardly fill. MP2 adds those orbitals and the step to x2c-QZVPPall with diffuse functions, without extrapolating. Whatever the cluster leaves out, such as most of a molecule's binding by dispersion, stays the hybrid's. As a test of the cut, the change from r²SCAN+rVV10 to HSE06-D3(BJ) in the reaction energy differs by 0.00 eV between cluster and slab, or 1% of that value. In six steps of deposition, ωB97M-V's values on a cluster lay a mean 0.07 eV (6%) from its values on the whole slab in our DFT code, mostly binding more, and 0.19 eV (25%) for one adsorption.", "zero_point_terms": "They are harmonic, from the vibrations of 20 atoms at and around the reacting bonds, with all the others held. DFT's are from central differences of 0.03 Å, which soften the turning of an X–H, so that a free H₂'s or HF's reads up to about 200i cm⁻¹. "}, "known_errors": ["Where 17 saddles from the same search were set against experiments, mostly for small molecules on silicon and metals, r²SCAN+rVV10's energy from the gas was off by 0.38 eV on average (70% of their mean size), and too low in 16. Against seven measured activation energies of eliminations from silanes, halodisilanes and germanes in the gas, r²SCAN+rVV10 with zero-point terms was off by 0.18 eV on average (8%), and missed our mark on the changes between like reactions (0.28 eV off, or about 100% of their mean size). On those molecules ωB97M-V (7%) and CCSD(T) (5%) met our marks. The highest step of one atom's removal didn't predict the measured activation energies of eight whole etches of Si and SiO₂, and missed our mark. Three of those, all by halogens or their atoms, had a stage for which no path to a stable product was found, and the other five were off by 0.8 eV on average (about 80%). These checks, and any counts of repeated searches, are from calculations in our DFT code, another code. The quickest 26 of 28 steps that were searched afresh in both codes had the same sort of outcome, though in one a search found only a part of the path. Their r²SCAN+rVV10 barriers and other energies differed by a mean 0.018 eV (under 2%), and by at most 0.05 eV but for two reaction energies (0.13 and 0.28 eV), whose searches probably found different products. The other 2 weren't compared.", "In a random 44 steps with a whole barrier, a harder search from another seed moved that by a mean 0.04 eV (3%), and lowered no highest saddle by over 0.05 eV, but in two it found only a barrier 0.3 or 0.5 eV (5 or 48%) higher. Of eight with a partial or stray path, it lowered one by 1.05 eV (75% of those barriers' mean). Of 11 with no barrier, it gave a saddle in one. ", "Energies are electronic ones, extrapolated to no smearing, with no zero-point, thermal or entropy terms and no spin–orbit coupling. They hold for this slab and coverage, and the slab's size wasn't varied for this case.", "A lower adsorbed form may still lie nearby. ", "A surface that earlier steps prepared may not be in its lowest form. "], "doubts": ["This is one patch of 1.5 nm² of one glass, whose sites differ from each other and from other patches'. It has strained small rings, and hollows about 5 Å deep.", "Some of these results are doubtful; see the notes after them."], "reacting_bonds": {"mechanism_searched": "The reacting Si atom gains F, and the O atom from which it parts gains H. The proton goes by way of iPrOH, which takes it and gives up one of its own.", "site_and_mechanism": "by a relay", "bonds_to_form": ["Si74–F105", "O110–H106", "O78–H118"], "bonds_to_break": ["F105–H106", "O110–H118", "Si74–O78"]}, "outcome": "Two saddles were found on the path. The path's end lies 0.31 eV above saddle 1, so the whole step needs more than its barrier. The step's largest rise is from the path's start to the products apart.", "values": [{"quantity": "barrier, for a part of the step", "definition": "The energy of saddle 1 less that of the path's start. It's the path's largest rise from a minimum to a later saddle. Each method takes its own largest such value, among the sound states that it calculated, so in RPBE it's from the path's start to saddle 2.", "eV": {"r²SCAN+rVV10": 0.3, "CCSD(T) on a cluster": 0.43, "HSE06-D3(BJ)": 0.37, "rev-vdW-DF2": 0.3, "RPBE": 0.55, "ωB97M-V on a cluster": 0.32}, "agreement": "The slab's 3 methods with dispersion span 0.07 eV, or 23% of r²SCAN+rVV10's value.", "zero_point_term_to_add_eV": {"r²SCAN+rVV10": -0.03}}, {"quantity": "saddle's energy from the gas, for a part of the step", "definition": "The energy of saddle 1 less that of the reactants apart. It's negative where the saddle lies below the gas's level. Each method takes its own largest such value, among the sound states that it calculated, so in RPBE it's from the reactants apart to saddle 2.", "eV": {"r²SCAN+rVV10": -1.13, "CCSD(T) on a cluster": -0.79, "HSE06-D3(BJ)": -0.92, "rev-vdW-DF2": -1.02, "RPBE": 0.15, "ωB97M-V on a cluster": -0.95}, "agreement": "The slab's 3 methods with dispersion agree on the sign, and span 0.21 eV, or 19% of r²SCAN+rVV10's value. RPBE, without dispersion, has the opposite sign to r²SCAN+rVV10.", "zero_point_term_to_add_eV": {"r²SCAN+rVV10": 0.1}}, {"quantity": "largest rise", "definition": "Each method's own largest rise from one state to a later one, between the reactants and the products, among the states that it calculated. In r²SCAN+rVV10 it's from the path's start to the products apart.", "eV": {"r²SCAN+rVV10": 1.23, "CCSD(T) on a cluster": 1.06, "HSE06-D3(BJ)": 1.15, "rev-vdW-DF2": 1.08, "RPBE": 0.55, "ωB97M-V on a cluster": 1.11}, "agreement": "The slab's 3 methods with dispersion span 0.15 eV, or 12% of r²SCAN+rVV10's value.", "zero_point_term_to_add_eV": {"r²SCAN+rVV10": -0.06}}, {"quantity": "adsorption energy", "definition": "The energy of the path's start less that of the reactants apart. It's negative where the gas binds, before it reacts. Only places near the reacting sites were searched.", "eV": {"r²SCAN+rVV10": -1.43, "CCSD(T) on a cluster": -1.22, "HSE06-D3(BJ)": -1.29, "rev-vdW-DF2": -1.31, "RPBE": -0.4, "ωB97M-V on a cluster": -1.28}, "agreement": "The slab's 3 methods with dispersion agree on the sign, and span 0.14 eV, or 10% of r²SCAN+rVV10's value. RPBE, without dispersion, has the same sign as r²SCAN+rVV10.", "zero_point_term_to_add_eV": {"r²SCAN+rVV10": 0.13}}, {"quantity": "reaction energy", "definition": "The energy of the products apart less that of the reactants apart. It's negative where the step releases energy. The surface after was relaxed from this path's end, and may not be in its lowest form.", "eV": {"r²SCAN+rVV10": -0.2, "CCSD(T) on a cluster": -0.16, "HSE06-D3(BJ)": -0.15, "rev-vdW-DF2": -0.24, "RPBE": -0.48, "ωB97M-V on a cluster": -0.16}, "agreement": "The slab's 3 methods with dispersion agree on the sign, and span 0.09 eV, or 45% of r²SCAN+rVV10's value. RPBE, without dispersion, has the same sign as r²SCAN+rVV10.", "zero_point_term_to_add_eV": {"r²SCAN+rVV10": 0.07}}, {"quantity": "reaction energy before anything leaves", "definition": "The energy of the path's end less that of the reactants apart.", "eV": {"r²SCAN+rVV10": -0.82, "CCSD(T) on a cluster": -0.74, "HSE06-D3(BJ)": -0.75, "rev-vdW-DF2": -0.74, "RPBE": -0.14, "ωB97M-V on a cluster": -0.75}, "agreement": "The slab's 3 methods with dispersion agree on the sign, and span 0.08 eV, or 10% of r²SCAN+rVV10's value. RPBE, without dispersion, has the same sign as r²SCAN+rVV10.", "zero_point_term_to_add_eV": {"r²SCAN+rVV10": 0.14}}, {"quantity": "desorption energy of what leaves", "definition": "The energy of the products apart less that of the path's end. It includes the surface's relaxation afterwards, and no barrier to it was searched for.", "eV": {"r²SCAN+rVV10": 0.62, "CCSD(T) on a cluster": 0.57, "HSE06-D3(BJ)": 0.6, "rev-vdW-DF2": 0.5, "RPBE": -0.34, "ωB97M-V on a cluster": 0.59}, "agreement": "The slab's 3 methods with dispersion agree on the sign, and span 0.12 eV, or 19% of r²SCAN+rVV10's value. RPBE, without dispersion, has the opposite sign to r²SCAN+rVV10.", "zero_point_term_to_add_eV": {"r²SCAN+rVV10": -0.07}}], "notes": ["Where two minima follow each other on the path, the saddle between them wasn't located. They can differ in conformation or in bonding.", "A separate search over sites and conformers found no product of this equation alone that lies more than 0.05 eV below this path's.", "No rate is given, since the barrier or the vibrations that were calculated don't support one."], "states": {"about": "All of these are r²SCAN+rVV10's, unless a key names another method. An atom's number is its place in the cell, and a bonded neighbour is any atom within about 1.3 times the sum of the covalent radii, which at a saddle can be a mere contact. Energies count from the surface before the step, with any arriving gas far away. An imaginary wavenumber is from DFT's curvature along a direction that the optimiser's model gave, so its size is roughly a lower limit. Stiff vibrations are the harmonic ones above 1300 cm⁻¹, of the atoms around the reacting bonds alone. A slab's gap and edges are those of the whole thin slab at its k-points, surface states and underside included, so they aren't the material's own. Where a molecule has no bound empty level, its LUMO is a state of its box. The dipole is the whole cell's, and is positive where its positive end is on top. Bader's charges are from VASP's smooth valence density, in basins that critic2 found, and in tests lay up to 0.23 e from those of our DFT code (about 6% of Si's, and 10% of H's). ", "in_order": [{"state": "the surface before the step", "is": "a minimum", "lengths_Å": {"Si74–O78": 1.6}, "bonded_neighbours_Å": {"Si74": "F100 1.56, F103 1.57, F101 1.57, O78 1.60", "O78": "Si74 1.60, Si71 1.63"}, "bader_charges_e": {"Si74": 3.28, "O78": -1.62}, "gap_eV": {"r²SCAN+rVV10": 6.43, "HSE06-D3(BJ)": 7.52}, "band_edges_from_the_vacuum_eV": {"r²SCAN+rVV10": {"highest_filled": -8.19, "lowest_empty": -1.76}, "HSE06-D3(BJ)": {"highest_filled": -9.15, "lowest_empty": -1.63}}, "dipole_e_Å": -0.35, "angles_deg": {"Si74–O78–Si71": 142}}, {"state": "the first arriving gas", "is": "a molecule of HF", "lengths_Å": {"F105–H106": 0.92}, "stiff_vibrations_per_cm": [4055], "bonded_neighbours_Å": {"F105": "H106 0.92", "H106": "F105 0.92"}, "bader_charges_e": {"F105": -0.77, "H106": 0.77}, "homo_lumo_gap_eV": {"r²SCAN+rVV10": 9.72, "HSE06-D3(BJ)": 10.73}}, {"state": "the second arriving gas", "is": "a molecule of C₃H₈O", "lengths_Å": {"O110–H118": 0.96}, "bonded_neighbours_Å": {"O110": "H118 0.96, C108 1.43", "H118": "O110 0.96"}, "bader_charges_e": {"O110": -1.18, "H118": 0.61}, "homo_lumo_gap_eV": {"r²SCAN+rVV10": 6.25, "HSE06-D3(BJ)": 6.87}}, {"state": "the path's start", "is": "a minimum", "energy_eV": -1.43, "lengths_Å": {"Si74–F105": 3.86, "O110–H106": 1.47, "O78–H118": 3.64, "F105–H106": 0.99, "O110–H118": 0.97, "Si74–O78": 1.6}, "bonded_neighbours_Å": {"Si74": "F100 1.56, F101 1.57, F103 1.58, O78 1.60", "O78": "Si74 1.60, Si71 1.64", "F105": "H106 0.99", "H106": "F105 0.99", "O110": "H118 0.97, C108 1.46", "H118": "O110 0.97"}, "bader_charges_e": {"Si74": 3.28, "O78": -1.62, "F105": -0.81, "H106": 0.75, "O110": -1.2, "H118": 0.66, "sum over the atoms from the gas": 0.01}, "gap_eV": {"r²SCAN+rVV10": 6.05, "HSE06-D3(BJ)": 7.1}, "dipole_e_Å": -0.3}, {"state": "saddle 1", "is": "a saddle", "energy_eV": -1.13, "lengths_Å": {"Si74–F105": 1.96, "O110–H106": 1.19, "O78–H118": 3.53, "F105–H106": 1.15, "O110–H118": 0.98, "Si74–O78": 1.63}, "angles_deg": {"H106–F105–Si74": 118, "O78–Si74–F105": 85, "F105–H106–O110": 175, "H118–O110–H106": 113, "O110–H118–O78": 57, "Si74–O78–H118": 107}, "bonded_neighbours_Å": {"Si74": "F100 1.58, F101 1.60, F103 1.64, F105 1.96, O78 1.63", "O78": "Si71 1.62, Si74 1.63", "F105": "H106 1.15, Si74 1.96", "H106": "F105 1.15, O110 1.19", "O110": "H118 0.98, H106 1.19, C108 1.49", "H118": "O110 0.98"}, "bader_charges_e": {"Si74": 3.29, "O78": -1.61, "F105": -0.81, "H106": 0.71, "O110": -1.21, "H118": 0.69}, "gap_eV": {"r²SCAN+rVV10": 6.36, "HSE06-D3(BJ)": 7.47}, "dipole_e_Å": -0.19}, {"state": "intermediate 1", "is": "a minimum", "energy_eV": -1.13, "lengths_Å": {"Si74–F105": 1.86, "O110–H106": 1.11, "O78–H118": 3.53, "F105–H106": 1.26, "O110–H118": 0.98, "Si74–O78": 1.65}}, {"state": "intermediate 2", "is": "a minimum", "energy_eV": -1.37, "lengths_Å": {"Si74–F105": 1.67, "O110–H106": 0.98, "O78–H118": 1.48, "F105–H106": 1.79, "O110–H118": 1.05, "Si74–O78": 1.7}}, {"state": "saddle 2", "is": "a saddle", "energy_eV": -1.33, "lengths_Å": {"Si74–F105": 1.66, "O110–H106": 0.98, "O78–H118": 1.32, "F105–H106": 1.91, "O110–H118": 1.11, "Si74–O78": 1.71}, "angles_deg": {"H106–F105–Si74": 123, "O78–Si74–F105": 89, "F105–H106–O110": 122, "H118–O110–H106": 100, "O110–H118–O78": 172, "Si74–O78–H118": 112}, "bonded_neighbours_Å": {"Si74": "F101 1.59, F100 1.62, F105 1.66, F103 1.70, O78 1.71", "O78": "Si71 1.66, Si74 1.71", "F105": "Si74 1.66", "H106": "O110 0.98", "O110": "H106 0.98, H118 1.11, C108 1.50", "H118": "O110 1.11"}, "bader_charges_e": {"Si74": 3.3, "O78": -1.57, "F105": -0.85, "H106": 0.68, "O110": -1.19, "H118": 0.68}, "gap_eV": {"r²SCAN+rVV10": 6.41, "HSE06-D3(BJ)": 7.56}, "dipole_e_Å": -0.23}, {"state": "intermediate 3", "is": "a minimum", "energy_eV": -1.39, "lengths_Å": {"Si74–F105": 1.65, "O110–H106": 0.97, "O78–H118": 1.1, "F105–H106": 1.97, "O110–H118": 1.34, "Si74–O78": 1.76}}, {"state": "the path's end", "is": "a minimum", "energy_eV": -0.82, "lengths_Å": {"Si74–F105": 1.57, "O110–H106": 0.96, "O78–H118": 0.97, "F105–H106": 5.83, "O110–H118": 1.75, "Si74–O78": 5.38}, "bonded_neighbours_Å": {"Si74": "F101 1.56, F100 1.56, F103 1.56, F105 1.57", "O78": "H118 0.97, Si71 1.61", "F105": "Si74 1.57", "H106": "O110 0.96", "O110": "H106 0.96, C108 1.46", "H118": "O78 0.97"}, "bader_charges_e": {"Si74": 3.29, "O78": -1.5, "F105": -0.82, "H106": 0.64, "O110": -1.2, "H118": 0.69}, "gap_eV": {"r²SCAN+rVV10": 5.95, "HSE06-D3(BJ)": 6.85}, "dipole_e_Å": 0.46}, {"state": "the surface after the step", "is": "a minimum", "lengths_Å": {"O78–H118": 0.98}, "stiff_vibrations_per_cm": [3494], "bonded_neighbours_Å": {"O78": "H118 0.98, Si71 1.62", "H118": "O78 0.98"}, "bader_charges_e": {"O78": -1.49, "H118": 0.69}, "gap_eV": {"r²SCAN+rVV10": 6.44, "HSE06-D3(BJ)": 7.55}, "band_edges_from_the_vacuum_eV": {"r²SCAN+rVV10": {"highest_filled": -8.07, "lowest_empty": -1.64}, "HSE06-D3(BJ)": {"highest_filled": -9.04, "lowest_empty": -1.48}}, "dipole_e_Å": -0.25}, {"state": "the first leaving gas", "is": "a molecule of C₃H₈O", "lengths_Å": {"O110–H106": 0.96}, "bonded_neighbours_Å": {"H106": "O110 0.96", "O110": "H106 0.96, C108 1.43"}, "bader_charges_e": {"H106": 0.6, "O110": -1.16}, "homo_lumo_gap_eV": {"r²SCAN+rVV10": 6.25, "HSE06-D3(BJ)": 6.86}}, {"state": "the second leaving gas", "is": "a molecule of SiF₄", "lengths_Å": {"Si74–F105": 1.56}, "bonded_neighbours_Å": {"Si74": "F103 1.56, F101 1.56, F100 1.56, F105 1.56", "F105": "Si74 1.56"}, "bader_charges_e": {"Si74": 3.3, "F105": -0.82}, "homo_lumo_gap_eV": {"r²SCAN+rVV10": 10.5, "HSE06-D3(BJ)": 11.51}}]}, "structures": {"about": "Positions in Å of the reacting groups and the atoms that hold them, with the vacuum along +z. The minima and saddles are r²SCAN+rVV10's. The slab is periodic in its plane, so two bonded atoms may be printed a cell apart.", "the path's start": "Si71 10.74 0.33 14.56; Si74 8.85 0.90 16.88; O78 9.46 0.21 15.58; F100 7.68 0.04 17.48; F101 9.94 1.03 18.00; F103 8.33 2.36 16.62; F105 12.16 -1.06 17.29; H106 11.39 -1.66 17.13; C107 8.97 -2.66 18.73; C108 9.90 -3.47 17.87; C109 11.12 -3.98 18.61; O110 10.31 -2.60 16.76; H111 9.47 -1.77 19.11; H112 8.09 -2.35 18.17; H113 8.64 -3.26 19.58; H114 9.35 -4.30 17.41; H115 11.80 -4.52 17.95; H116 11.67 -3.15 19.06; H117 10.81 -4.66 19.41; H118 10.78 -3.14 16.11", "saddle 1": "Si71 10.82 0.34 14.53; Si74 9.62 1.09 17.11; O78 9.66 0.34 15.67; F100 8.51 0.67 18.15; F101 10.97 1.79 17.59; F103 8.91 2.49 16.65; F105 10.54 -0.51 17.77; H106 10.37 -1.50 17.21; C107 8.44 -2.89 18.36; C108 9.66 -3.51 17.74; C109 10.79 -3.79 18.71; O110 10.13 -2.55 16.70; H111 8.68 -1.97 18.89; H112 7.68 -2.68 17.60; H113 8.01 -3.60 19.08; H114 9.39 -4.41 17.18; H115 11.66 -4.20 18.19; H116 11.08 -2.88 19.23; H117 10.46 -4.52 19.44; H118 10.89 -2.93 16.21", "saddle 2": "Si71 11.02 0.52 14.52; Si74 10.01 1.77 17.08; O78 10.08 0.55 15.89; F100 8.87 2.91 17.16; F101 11.20 1.80 18.15; F103 10.89 2.77 16.03; F105 9.08 0.75 18.01; H106 8.93 -1.12 17.67; C107 9.66 -3.61 17.97; C108 10.30 -2.57 17.09; C109 11.54 -1.93 17.67; O110 9.25 -1.52 16.83; H111 9.45 -3.22 18.96; H112 8.74 -4.00 17.52; H113 10.36 -4.45 18.08; H114 10.48 -2.95 16.09; H115 11.98 -1.20 16.98; H116 11.33 -1.43 18.62; H117 12.28 -2.71 17.84; H118 9.66 -0.61 16.34", "the path's end": "Si71 10.88 0.43 14.56; Si74 8.68 4.63 19.12; O78 9.86 0.59 15.78; F100 8.75 5.85 20.10; F101 8.62 3.31 19.94; F103 9.95 4.62 18.21; F105 7.41 4.76 18.22; H106 8.62 -1.55 17.88; C107 9.69 -3.85 17.88; C108 10.12 -2.62 17.10; C109 11.32 -1.93 17.70; O110 8.99 -1.69 17.00; H111 9.48 -3.59 18.93; H112 8.80 -4.30 17.44; H113 10.50 -4.58 17.88; H114 10.32 -2.88 16.06; H115 11.63 -1.07 17.11; H116 11.10 -1.58 18.72; H117 12.16 -2.62 17.75; H118 9.52 -0.20 16.25"}, "notes_on_the_results": {"doubts": ["F105–H106 parted between intermediate 1 and intermediate 2, where no saddle was located, so the saddles given are those of other parts of the step.", "Si74–O78 parted between intermediate 3 and the path's end, where no saddle was located, so the saddles given are those of other parts of the step."]}, "run_times": ["search for the lowest product with the learned potential PET-MAD and D3(BJ), 4 runs (102 to 118 atoms): 634 to 721 s each on 16 vCPUs (AMD EPYC).", "relaxations with the learned potential PET-MAD and D3(BJ) (104 atoms): 685 s on 8 vCPUs (Intel Xeon).", "search for the step's paths with the learned potential PET-MAD and D3(BJ) (118 atoms): 12,973 s on 16 vCPUs (AMD EPYC).", "starts for a second search with the learned potential PET-MAD and D3(BJ) (118 atoms): 344 s on 8 vCPUs (Intel Xeon).", "searches for saddles and their ends with a learned potential, and not DFT (118 atoms): 223 s on one shared H100.", "single points on a second search's paths with the learned potential PET-MAD and D3(BJ) (118 atoms): 458 s on 4 vCPUs (AMD EPYC).", "first guesses at the step's saddles with the learned potential PET-MAD and D3(BJ) (106 atoms): 435 s on 16 vCPUs (AMD EPYC).", "relaxations with a learned potential, and not DFT (101 atoms): 56 s on one shared H100.", "checks of the proposed structures with the learned potential PET-MAD and D3(BJ) (106 atoms): 59 s on 8 vCPUs (AMD EPYC).", "search for adsorbed complexes with the learned potential PET-MAD and D3(BJ), 2 runs (118 atoms): 715 to 921 s each on 16 vCPUs (AMD EPYC, Intel Xeon).", "single points of a molecule or a capped cluster in HSE06-D3(BJ), ωB97M-V, r²SCAN+rVV10, in a triple-zeta basis, in PySCF, 6 runs (2 to 12 atoms): 10 to 64 s each on 8 vCPUs (AMD EPYC, Intel Xeon).", "CCSD(T) of a molecule or a capped cluster in a triple-zeta basis, with MP2 in a quadruple-zeta one, in PySCF, 6 runs (2 to 12 atoms): 10 to 102 s each on 8 vCPUs (AMD EPYC, Intel Xeon).", "single points of a molecule or a capped cluster in HSE06-D3(BJ), ωB97M-V, r²SCAN+rVV10, in a triple-zeta basis, in PySCF, 4 runs (23 atoms): 133 to 230 s each on 16 vCPUs (AMD EPYC, Intel Xeon).", "CCSD(T) of a molecule or a capped cluster in a triple-zeta basis, with MP2 in a quadruple-zeta one, in PySCF, 4 runs (23 atoms): 2,167 to 3,124 s each on 16 vCPUs (AMD EPYC)."]}